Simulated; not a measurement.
{"what": "Decomposition of NiCp(NO) in the gas", "formula": "NiC5H5NO", "abbreviations": {"Cp": "cyclopentadienyl, C5H5"}, "about": "The first step by which one uncharged molecule falls into two, in the gas, which competes with atomic layer deposition. Routes of several steps, chains of radicals, reactions between molecules and those on surfaces weren't searched, and any of them can be far faster. The molecule is a precursor, a co-reactant or a possible by-product of a cycle that deposits a conductor, and may never have been made. Formulas show which atoms are joined, and no multiple bonds.", "method": {"program": "The DFT code, in Gaussian basis sets, with all electrons and scalar relativity (X2C), but for the values that are marked as in plane waves.", "search": "The learned potential OrbMol-v2 searched each species' shapes, conformers and spins. It also ranked the breaking of every bond outside a ring, and the usual eliminations, in which an atom or group moves through a ring of up to six to another that then leaves. It sought the saddles of up to six with low products. DFT followed the loss of each ligand from a metal, and what the potential found likeliest of the rest. Retro-ene steps, those that break two bonds of a ring, and most within one alkyl group weren't searched.", "structures": "The lowest few forms of each low spin, and the saddles, were relaxed in PBE0-D3(BJ), which also gave the harmonic vibrations. That used x2c-TZVPPall on C and H, and the energies' basis on other atoms.", "energies": "Single points on those structures, each with a search for lower electronic states, in x2c-TZVPPall (quadruple zeta from K on) with added diffuse functions, and with no counterpoise correction. Open shells are unrestricted, and so is a singlet where that lowers it. Each species has the spin that is lowest in ωB97M-V, which is the main method, and a saddle has the molecule's. ωB97M(2) is a double hybrid, which can fail badly for a partly filled d shell.", "CCSD(T)": "On restricted Hartree–Fock orbitals, in x2c-TZVPPall, plus MP2's change on going to x2c-QZVPPall with added diffuse functions. Hf to Hg instead have cc-pwCVTZ-PP and cc-pwCVQZ-PP, with core potentials. The valence is correlated, with any shells just under it. It isn't extrapolated to a complete basis.", "plane_waves": "Four functionals that are used on metals' surfaces are shown for comparison, and enter no rate. They are PAW single points on the same structures and spins, with 10 Å or more between periodic images, and cutoffs centred on 510 or 570 eV. RPBE has no dispersion, and optB88-vdW is close kin to rev-vdW-DF2, so their agreement shows little.", "thermal_terms": "An ideal gas of rigid rotors with unscaled harmonic vibrations, in one conformer. The entropy of modes under about 100 cm⁻¹ is damped by Grimme's formula. All the methods share these terms, and the spin–orbit shift.", "charges_and_bond_orders": "Intrinsic charges come from the DFT code's own form of intrinsic atomic orbitals, and bond orders are Wiberg–Mayer indices in similar orbitals.", "rates": "A channel with a saddle has transition-state theory's rate, with no tunnelling. One without is a rough ceiling, as no path was calculated: the equilibrium constant, times the rate at which its products would rejoin at every collision of hard spheres 5 Å across. That ceiling and kT/h cap every channel. A barrier to rejoining, a change of spin or the need to line up can make the real rate lower by powers of ten. Each is then slowed to 100 Pa of N2 by Lindemann and Hinshelwood's formula, with strong collisions and harmonic states. They're forward rates alone, and an error of 10 kJ/mol changes one 8-fold at 300 °C. The shared entropies' error can be tenfold too, and isn't in the spread."}, "check_against_measurements": "On 25 measured binding enthalpies of neutral ligands (mostly CO on transition metals, and amines and ethers on group 13), ωB97M-V is off by a mean of 13 kJ/mol (12%), and misses the marks that were set beforehand. On 30 measured transition metals' bond enthalpies (nearly all to F, Cl or methyl, and none of them to Zr or Hf), ωB97M-V is off by a mean of 18 kJ/mol (4.8%), and passes the marks that were set beforehand. Those had too few cases like this molecule's fastest channel to check it. Against 5 measured rates of silanes' and aluminium alkyls' eliminations at high pressure, the rates were off by a mean factor of 18.1 in ωB97M-V, 19.8 in PBE0-D3(BJ) and 86.0 in r²SCAN-D4. As free-energy barriers, in ωB97M-V, 8 differences between them of over 0.2 eV (0.68 on average) were 29% off, and 100% had the right sign. So ωB97M-V missed our pass mark (tenfold, with differences under 50% off and 85% right in sign). No transition metal's rate was checked, nor the slowing at low pressure.", "searched": {"starts_of_the_molecule": 28, "channels_ranked_by_the_learned_potential": 7, "saddles_sought": 0, "saddles_that_it_found": 0}, "doubts": ["Some of these results are doubtful; see the notes after them."], "channels": [{"reaction": "NiCp(NO) → NiCp + NO", "how": "a ligand leaves the metal", "products_less_the_molecule": {"enthalpy_at_298_K_kJ_per_mol": {"ωB97M-V": 228.9, "PBE0-D3(BJ)": 272.9, "r²SCAN-D4": 381.1, "ωB97M(2)": 341.9, "CCSD(T)": 337.1}, "agreement": "They agree on its sign, and span 152 kJ/mol, or 66% of ωB97M-V's.", "the_same_in_plane_waves": {"rev-vdW-DF2": 402.5, "r²SCAN+rVV10": 382.8, "optB88-vdW": 392.8, "RPBE": 362.2}, "spin–orbit_shift_within_those_kJ_per_mol (only degenerate radicals' and atoms' first-order lowering)": -4.2, "PBE0-D3(BJ)_entropy_at_298_K_and_1_bar_J_per_mol_K": 190}, "ceiling_on_the_forward_rate_at_300_°C": {"log10_per_s_in_100_Pa_of_N2": {"ωB97M-V": -1.3, "PBE0-D3(BJ)": -5.0, "r²SCAN-D4": -14.9, "ωB97M(2)": -11.3, "CCSD(T)": -10.8}, "in_ωB97M-V": {"at_high_pressure": {"log10_per_s": -1.0, "Arrhenius_energy_kJ_per_mol": 228, "log10_of_the_prefactor_per_s": 19.8}, "log10_of_the_share_of_10_Pa_of_this_reactant_that_this_step_alone_would_split_at_equilibrium": -3.4}}}, {"reaction": "NiCp(NO) → Ni(NO) + Cp", "how": "a ligand leaves the metal", "products_less_the_molecule": {"enthalpy_at_298_K_kJ_per_mol": {"ωB97M-V": 400.8, "PBE0-D3(BJ)": 404.5, "r²SCAN-D4": 446.9, "ωB97M(2)": 491.9, "CCSD(T)": 499.3}, "agreement": "They agree on its sign, and span 99 kJ/mol, or 25% of ωB97M-V's.", "the_same_in_plane_waves": {"rev-vdW-DF2": 423.8, "r²SCAN+rVV10": 452.9, "optB88-vdW": 410.9, "RPBE": 377.0}, "PBE0-D3(BJ)_entropy_at_298_K_and_1_bar_J_per_mol_K": 217}, "ceiling_on_the_forward_rate_at_300_°C": {"log10_per_s_in_100_Pa_of_N2": {"ωB97M-V": -15.4, "PBE0-D3(BJ)": -15.7, "r²SCAN-D4": -19.6, "ωB97M(2)": -23.7, "CCSD(T)": -24.4}, "in_ωB97M-V": {"at_high_pressure": {"log10_per_s": -15.4, "Arrhenius_energy_kJ_per_mol": 399, "log10_of_the_prefactor_per_s": 21.0}, "log10_of_the_share_of_10_Pa_of_this_reactant_that_this_step_alone_would_split_at_equilibrium": -10.6}}}], "these_channels_together": {"conditions": "10 Pa of the vapour in 100 Pa of N2. In ωB97M-V at 300 °C the fastest is NiCp(NO) → NiCp + NO, which has only a ceiling. It's for single molecules, with no oligomer counted.", "fastest_of_them_at_300_°C": "the same in every method", "log10_of_the_ceiling_on_the_forward_rate_per_s": {"100 °C": {"ωB97M-V": -12.1, "PBE0-D3(BJ)": -18.3, "r²SCAN-D4": -33.4, "ωB97M(2)": -27.9, "CCSD(T)": -27.3}, "200 °C": {"ωB97M-V": -5.5, "PBE0-D3(BJ)": -10.2, "r²SCAN-D4": -22.2, "ωB97M(2)": -17.8, "CCSD(T)": -17.3}, "300 °C": {"ωB97M-V": -1.3, "PBE0-D3(BJ)": -5.0, "r²SCAN-D4": -14.9, "ωB97M(2)": -11.3, "CCSD(T)": -10.8}, "400 °C": {"ωB97M-V": 1.3, "PBE0-D3(BJ)": -1.4, "r²SCAN-D4": -9.7, "ωB97M(2)": -6.7, "CCSD(T)": -6.3}}, "spread_across_methods_in_powers_of_ten": {"100 °C": 21.3, "200 °C": 16.7, "300 °C": 13.5, "400 °C": 11.0}, "°C_at_which_the_ceiling_on_the_forward_rate_reaches_0.01_per_s": {"ωB97M-V": 280, "PBE0-D3(BJ)": 380, "r²SCAN-D4": 640, "ωB97M(2)": 545, "CCSD(T)": 535}, "°C_at_which_NiCp(NO) → NiCp + NO_alone_would_split_1%_of_10_Pa_of_its_reactant_at_equilibrium": {"ωB97M-V": 390, "PBE0-D3(BJ)": 515, "r²SCAN-D4": "over 800", "ωB97M(2)": 715, "CCSD(T)": 705}}, "species": [{"species": "NiCp(NO)", "spin_in_ωB97M-V": "broken-symmetry singlet", "spins_relaxed_in_DFT": ["singlet", "triplet"], "other_low_spins'_electronic_energies_over_it_kJ_per_mol": {"triplet": {"ωB97M-V": 90.8, "PBE0-D3(BJ)": 94.5, "r²SCAN-D4": 136.4, "ωB97M(2)": 145.4}}, "in_PBE0-D3(BJ)": {"ligands": [{"ligand": "Cp", "count": 1, "distances_Å": {"Ni–C": [2.112, 2.112, 2.112, 2.113, 2.113]}, "summed_bond_order": 0.8, "intrinsic_charge_e": -0.59}, {"ligand": "NO", "count": 1, "distances_Å": {"Ni–N": [1.628]}, "summed_bond_order": 1.09, "intrinsic_charge_e": -0.29}], "centre's_charge_e": {"intrinsic": 0.88, "Bader": 0.72}, "dipole_moment_D": 1.37, "highest_filled_level_eV": -6.61, "orbital_gap_eV": 5.02, "zero_point_energy_kJ_per_mol": 242.4, "entropy_at_298_K_J_per_mol_K": 339, "atoms_Å": "Ni 0.000 0.000 0.000; C 1.015 1.588 -0.955; H 2.088 1.697 -0.969; C 0.237 0.879 -1.905; H 0.614 0.354 -2.768; C -1.122 0.963 -1.509; H -1.960 0.511 -2.016; C -1.184 1.722 -0.312; H -2.076 1.950 0.249; C 0.137 2.108 0.030; H 0.426 2.682 0.896; N 0.169 -1.364 0.874; O 0.287 -2.334 1.494"}}, {"species": "NiCp", "spin_in_ωB97M-V": "doublet", "spins_relaxed_in_DFT": ["doublet", "quartet"], "other_low_spins'_electronic_energies_over_it_kJ_per_mol": {"quartet": {"ωB97M-V": 62.7, "PBE0-D3(BJ)": 36.4, "r²SCAN-D4": 17.5, "ωB97M(2)": 68.2}}, "in_PBE0-D3(BJ)": {"ligands": [{"ligand": "Cp", "count": 1, "distances_Å": {"Ni–C": [2.119, 2.127, 2.135, 2.146, 2.148]}, "summed_bond_order": 0.93, "intrinsic_charge_e": -0.82}], "centre's_charge_e": {"intrinsic": 0.82, "Bader": 0.54}, "atoms_Å": "Ni 0.000 0.000 0.000; C -0.473 1.239 -1.664; H -1.413 1.742 -1.834; C 0.657 1.784 -1.000; H 0.736 2.773 -0.577; C 1.681 0.792 -1.018; H 2.673 0.904 -0.606; C 1.205 -0.340 -1.744; H 1.770 -1.229 -1.976; C -0.133 -0.070 -2.130; H -0.772 -0.718 -2.709"}}, {"species": "NO", "spin_in_ωB97M-V": "doublet", "in_PBE0-D3(BJ)": {"bond_lengths_Å": {"N–O": [1.14]}, "atoms_Å": "N 0.000 0.000 0.000; O 0.820 0.789 -0.053"}}, {"species": "Ni(NO)", "spin_in_ωB97M-V": "broken-symmetry doublet", "spins_relaxed_in_DFT": ["doublet", "quartet"], "other_low_spins'_electronic_energies_over_it_kJ_per_mol": {"quartet": {"ωB97M-V": 35.2, "PBE0-D3(BJ)": 33.6, "r²SCAN-D4": 67.3, "ωB97M(2)": 93.5}}, "in_PBE0-D3(BJ)": {"ligands": [{"ligand": "NO", "count": 1, "distances_Å": {"Ni–N": [1.691]}, "summed_bond_order": 1.02, "intrinsic_charge_e": -0.34}], "centre's_charge_e": {"intrinsic": 0.34, "Bader": 0.38}, "atoms_Å": "Ni 0.000 0.000 0.000; N 1.155 -0.824 0.920; O 2.006 -1.622 0.776"}}, {"species": "Cp", "spin_in_ωB97M-V": "doublet", "in_PBE0-D3(BJ)": {"bond_lengths_Å": {"C–H": [1.08], "C–C": [1.36, 1.37, 1.42, 1.44, 1.47]}, "atoms_Å": "C 0.000 0.000 0.000; H 0.212 0.166 -1.048; C 0.111 0.969 1.029; H 0.420 1.994 0.902; C -0.247 0.355 2.200; H -0.275 0.806 3.182; C -0.596 -1.044 1.906; H -0.916 -1.769 2.640; C -0.442 -1.245 0.572; H -0.614 -2.160 0.027"}}], "relaxed_again_in_plane_waves": {"method": "From the same search, relaxed in rev-vdW-DF2 with the spin held, and with vibrations by finite differences. Its entropy is harmonic, at 1 bar, with softer modes raised to 50 cm⁻¹.", "species": [{"species": "NiCp(NO)", "in_rev-vdW-DF2": {"spin": "singlet", "entropy_at_298_K_J_per_mol_K": 344, "wavenumbers_cm⁻¹_(imaginary_as_negative)": "79 79 313 313 323 503 503 587 587 667 785 798 799 825 825 873 873 995 995 1042 1042 1111 1244 1336 1336 1411 1411 1837 3139 3139 3152 3152 3163"}}]}, "notes_on_the_results": {"doubts": ["ωB97M-V's energy of NiCp(NO) → NiCp + NO is 108 kJ/mol below CCSD(T)'s 351 (both electronic), so the main value is unsure.", "ωB97M-V's energy of NiCp(NO) → Ni(NO) + Cp is 99 kJ/mol below CCSD(T)'s 516 (both electronic), so the main value is unsure.", "The energy of NiCp(NO) → Ni(NO) + Cp by ωB97M(2) lies 45 kJ/mol outside the other functionals' 417 to 463 (all electronic). Either side may be wrong.", "In ωB97M-V, NiCp(NO) is a mixture of spins (⟨S²⟩ is 0.73, against 0.00 for a pure singlet), and its energy isn't corrected for that.", "The DFT code warned of NiCp(NO) in r²SCAN-D4 (changed spin), so that method's value is less sure.", "The DFT code warned of NiCp(NO) in CCSD(T) (failed full ci check, reference not lowest), so that method's value is less sure.", "In ωB97M-V, Ni(NO) is a mixture of spins (⟨S²⟩ is 1.38, against 0.75 for a pure doublet), and its energy isn't corrected for that.", "CCSD(T) is unsure for Ni(NO), whose T1 diagnostic is 0.081.", "The DFT code warned of Ni(NO) in r²SCAN-D4 (changed spin), so that method's value is less sure.", "The DFT code warned of Ni(NO) in CCSD(T) (reference not lowest), so that method's value is less sure."]}, "run_times": ["search over shapes, conformers and spins, with the learned potential OrbMol-v2, 7 runs (2 to 13 atoms): 8 to 71 s each on 4 vCPUs (AMD EPYC, Intel Xeon).", "rev-vdW-DF2 relaxations and vibrations in plane waves, in the DFT code (13 atoms): 1,031 s on 8 vCPUs (AMD EPYC).", "single points in four functionals in plane waves, in the DFT code, 9 runs (2 to 13 atoms): 39 to 276 s each on 8 vCPUs (AMD EPYC, Intel Xeon).", "PBE0-D3(BJ) relaxations and vibrations, in the DFT code, 2 runs (13 atoms): 208 to 531 s each on 8 vCPUs (AMD EPYC).", "single points in four functionals, with PBE0's charges and bond orders, in the DFT code, 2 runs (13 atoms): 249 to 258 s each on 8 vCPUs (AMD EPYC).", "survey of the ways to fall apart, with the learned potential OrbMol-v2 (13 atoms): 48 s on 4 vCPUs (AMD EPYC).", "CCSD(T) in a triple-zeta basis, and MP2 in a quadruple-zeta one, in the DFT code, 3 runs (11 to 13 atoms): 499 to 1,570 s each on 16 vCPUs (AMD EPYC, Intel Xeon).", "PBE0-D3(BJ) relaxations and vibrations, in the DFT code, 5 runs (2 to 11 atoms): 11 to 420 s each on 4 vCPUs (AMD EPYC, Intel Xeon).", "single points in four functionals, with PBE0's charges and bond orders, in the DFT code, 6 runs (2 to 11 atoms): 5 to 399 s each on 4 vCPUs (AMD EPYC, Intel Xeon).", "CCSD(T) in a triple-zeta basis, and MP2 in a quadruple-zeta one, in the DFT code, 3 runs (2 to 3 atoms): 5 to 508 s each on 4 vCPUs (AMD EPYC, Intel Xeon).", "CCSD(T) in a triple-zeta basis, and MP2 in a quadruple-zeta one, in the DFT code (10 atoms): 84 s on 8 vCPUs (AMD EPYC)."]}